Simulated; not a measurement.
{"formula": "GaSe", "space_group": "C2/m", "property": "point defect", "of": {"defect": "S on Se's site", "site": ["Se", "4i", 0.3438, 0, 0.3202]}, "method": {"name": "r²SCAN+rVV10 supercell at one k-point, searched from several starting structures in PBEsol, corrected for its size, and set against HSE06's band edges", "program": "VASP 6.6.1, with our DFT code for the band edges and the permittivity, and pydefect 0.10.1 for the correction"}, "notes": ["Charges from +2 to −2 were calculated, in a supercell of 48 atoms whose images lie 10.0 Å apart. There, at one mean-value k-point, away from Γ, VASP relaxed 18 defect structures with PBEsol, and then, with r²SCAN+rVV10, the best at each charge that the defect held. A relaxation stops, often at its first step in the second functional, once it is predicted to gain under 4 meV more in the first or 8 meV in the second, and that gain is counted. One that runs out of steps may have up to 50 meV left. The size correction (after Kumagai and Oba) uses a static permittivity of 6.2 to 11.2 by axis. Of three sites it is on the one that is lowest at a charge of 0, by 0.01 and 0.02 eV in PBEsol. Its other charges were started only there, and on another site its levels may differ.", "The remaining notes are on the crystal's structure and ground state.", "The gap in r²SCAN+rVV10 is typically 20 to 30% too narrow, by our tests."], "caution": "Some of these results are doubtful; see the notes after them.", "structure": {"cell": {"a": 16.601, "b": 3.757, "c": 9.818, "beta": 104.74}, "sites": [["Ga", "4i", 0.0665, 0, 0.0876], ["Ga", "4i", 0.2539, 0, 0.699], ["Ga", "4i", 0.3623, 0, 0.5754], ["Se", "4i", 0.0441, 0, 0.3296], ["Se", "4i", 0.3438, 0, 0.3202], ["Se", "4i", 0.3423, 0, 0.9418]], "relaxed_in": "r²SCAN+rVV10", "starting_structure": "a calculated one from the Alexandria database"}, "values": {"host_band_gap_eV": 2.15, "stable_charges": [0], "transition_levels": [], "formation_energy_with_fermi_level_at_valence_band_top_eV": {"0": 0.09, "-1": 2.88, "-2": 4.9}, "formation_energy_with_fermi_level_in_mid_gap_eV": 0.09, "growth_for_these_energies": {"favours_the_defect": "most", "chemical_potentials_from_elements_at_0_K_eV": {"S": -1.06, "Se": -0.83}, "in_equilibrium_with": ["solid GaS from the Materials Project"]}}, "ground_state": {"method": "r²SCAN+rVV10", "program": "our DFT code", "energy_above_hull_meV_per_atom": 17, "magnetic_order": "none"}, "notes_on_the_results": {"notes": ["Aligned by the mean electrostatic potential, HSE06's valence-band top lies 0.21 eV below r²SCAN+rVV10's, and its conduction-band bottom 0.27 eV above r²SCAN+rVV10's, whose gap is 1.68 eV with the supercell's settings. Unless it is said below, a deep level stays put while those edges move, so its depth changes by that edge's shift.", "The defect is neutral at every Fermi level, with no level in the gap. No negative state was found to be stable in the gap (though the crossing (0/−2) lies only 0.25 eV inside the conduction band).", "At a charge of 0, it has 3 Ga at 2.35 Å, where Se had 3 Ga at 2.45 Å.", "At a charge of −2 it or the atoms near it can rearrange, but the best such structure that was found misses being stable by 0.50 eV where it comes nearest: it has 3 Ga at 2.35 Å, where Se had 3 Ga at 2.45 Å.", "At a charge of −1, where it isn't stable, the last carriers may be the band's own, which only so small a cell holds near the defect. An electron that might trap itself beside it wasn't sought. Only the nearest neighbours are listed, so longer bonds may be left out.", "The remaining notes are on the crystal's structure and ground state.", "The crystal lies 17 meV per atom above another structure of this formula, a measured one (COD 2105478) in space group P-6m2."], "on_the_method": {"known_error": "This sort of defect wasn't checked systematically, but donors' levels deeper than 0.1 eV were 0.4 eV from measured ones on average, and anion vacancies' 0.6 eV; formation energies were 0.5 eV off for Schottky and Frenkel pairs, nearly all in halides, and a like calculation of neutral oxygen vacancies was 0.8 eV off."}}, "run_times": {"this_property": ["Our DFT code, r²SCAN single point, 2 runs (12 atoms): 20 s (36 k-points) and 36 s (144 k-points) on 4 vCPUs (AMD EPYC).", "Our DFT code, r²SCAN single point with band energies (12 atoms, 36 k-points, bands at 61 k-points): 8 s on 16 vCPUs (AMD EPYC).", "Our DFT code, r²SCAN single point with band energies (12 atoms, 36 k-points, bands at 5 k-points): 16 s on 4 vCPUs (AMD EPYC).", "Our DFT code, HSE06 single point with band energies (12 atoms, 36 k-points, bands at 3 k-points): 1.9 min on 16 vCPUs (Intel Xeon).", "Our DFT code, r²SCAN single point with band energies (12 atoms, 60 k-points, bands at 4 k-points): 12 s on 4 vCPUs (Intel Xeon).", "Our DFT code, r²SCAN DFPT Γ-point phonons, permittivity and Born charges with their ground state (12 atoms, 60 k-points, further k-points of its own for the field's response): 95 s on 16 vCPUs (Intel Xeon).", "pydefect, finite-size charge corrections, 15 runs: 2 s each on 4 vCPUs, summing to 30 s.", "Its runs, timed or not, include those on the perfect crystal, and any on an element, but not those behind its hull of competing phases."]}}